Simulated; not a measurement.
{"material": "amorphous Ta₅₈Ge₂₅Zn₉Al₈ oxide", "nominal_atomic_percent": {"Al": 2.53, "Ge": 7.91, "O": 68.35, "Ta": 18.35, "Zn": 2.85}, "how_its_cells_were_made": "The learned potential PET-MAD-S 1.6 cooled 6 melts of about 101 atoms (starting temperature 4000 to 4300 K) at 87 to 95 K/ps, with its pressure corrected to DFT's, to 45% of their starting temperature, and then to 300 K in a few ps. VASP, in r²SCAN+rVV10 without spin, then relaxed each glass's atoms and volume at 0 K. Springs kept the hot anions from pairing. So fast a quench leaves more disorder than a real glass has, and the composition may really crystallise or unmix.", "cell": "Number 4 of 6. One cell's values scatter about the glass's.", "atoms_in_the_cell": {"Al": 3, "Ge": 8, "O": 70, "Ta": 19, "Zn": 2}, "structure": {"method": "A learned potential's quench, last relaxed in r²SCAN+rVV10 by our DFT code.", "cubic_cell_side_angstrom": 11.151, "positions_angstrom": {"Al": [[9.22, 8.08, 10.22], [10.68, 7.86, 3.61], [9.97, 5.7, 7.59]], "Ge": [[9.35, 2.12, 1.05], [2.83, 9.53, 0.78], [7.98, 5.6, 0.52], [1.04, 4.24, 5.56], [5.64, 10.65, 1.91], [6.99, 6.29, 6.57], [1.5, 10.38, 9.18], [9.23, 8.24, 6.26]], "O": [[10.13, 4.55, 8.95], [10.61, 4.33, 6.32], [7.65, 7.6, 5.52], [10.99, 2.57, 1.63], [8.58, 2.75, 7.7], [7.22, 6.78, 1.6], [6.78, 0.11, 0.5], [3.93, 4.88, 0.52], [2.1, 5.59, 5.89], [3.09, 7.6, 8.08], [9.24, 1.7, 5.45], [4.81, 6.14, 9.56], [3.46, 3.48, 9.14], [9.47, 3.96, 3.87], [10.95, 7.97, 9.92], [0.39, 2.46, 10.24], [6.74, 4.38, 0.14], [3.93, 5.75, 3.74], [6.61, 7.06, 8.04], [6.74, 1.25, 6.32], [5.11, 2.51, 11.0], [5.39, 8.11, 4.03], [2.43, 0.47, 8.28], [1.59, 10.55, 1.49], [10.8, 9.58, 3.0], [11.04, 1.56, 7.7], [5.45, 5.59, 6.09], [8.0, 9.26, 9.69], [6.99, 3.54, 5.1], [7.9, 0.57, 8.93], [1.85, 2.76, 6.09], [9.26, 8.82, 0.72], [5.13, 8.91, 6.91], [9.27, 4.51, 1.13], [2.62, 1.3, 11.12], [5.31, 9.19, 9.66], [0.96, 9.32, 7.93], [5.56, 3.98, 2.54], [2.29, 1.29, 3.27], [4.39, 2.92, 4.61], [3.06, 8.51, 5.24], [8.81, 8.38, 3.44], [6.87, 5.79, 3.92], [0.82, 0.04, 5.36], [5.39, 1.28, 2.45], [4.43, 10.44, 3.32], [9.02, 9.98, 6.28], [0.92, 4.26, 3.84], [5.45, 0.74, 8.92], [8.53, 6.48, 10.33], [10.58, 7.71, 5.35], [2.47, 9.31, 10.2], [10.24, 6.38, 2.75], [8.91, 2.38, 10.52], [8.38, 5.21, 6.68], [2.97, 7.86, 1.33], [3.75, 0.18, 5.54], [9.29, 7.39, 7.77], [1.3, 7.32, 3.48], [0.49, 6.31, 7.7], [2.0, 6.35, 10.18], [9.86, 0.39, 1.16], [1.13, 5.13, 1.39], [6.1, 3.55, 8.59], [6.94, 9.47, 2.27], [6.49, 10.31, 5.02], [7.91, 2.34, 1.95], [8.46, 0.1, 3.51], [0.31, 11.06, 10.24], [4.42, 10.25, 0.71]], "Ta": [[8.8, 3.52, 5.52], [10.71, 4.66, 2.47], [4.86, 4.29, 9.92], [4.74, 9.54, 5.2], [9.1, 9.95, 2.12], [2.56, 6.07, 0.72], [3.95, 1.2, 3.94], [10.07, 2.75, 9.04], [6.84, 1.88, 8.04], [6.71, 10.54, 9.9], [1.23, 7.52, 8.79], [0.9, 1.16, 0.41], [1.37, 1.08, 6.73], [6.19, 2.81, 1.33], [4.91, 7.79, 8.52], [5.43, 4.57, 4.41], [2.64, 6.83, 4.58], [8.09, 0.13, 5.31], [7.08, 7.57, 3.33]], "Zn": [[1.06, 10.84, 3.47], [3.77, 1.56, 9.59]]}}, "density": {"method": "The volume that VASP's r²SCAN+rVV10 gave after the learned potential's quench.", "known_error": "It was 4% from the measured density (root mean square) in 45 oxide glasses and dense films.", "g_per_cm3": 6.41}, "thermal_conductivity": {"method": "Calculated by the harmonic theory of Allen and Feldman, in r²SCAN+rVV10 without spin, by our plane-wave PAW DFT code. That relaxed the cell's atoms again at its volume, to 0.003 eV/Å, and found its force constants by perturbation theory, at 500 eV and Γ. They were interpolated to 4×4×4 wavevectors, with the long-ranged forces of the Born charges. A mode's diffusivity sums its couplings to the others by the heat flux, and we gave that sum's delta function a Gaussian's standard deviation of 1.1 meV, which is four spacings of the lower half of the modes. The modes have Bose–Einstein statistics, and the structure is frozen at every temperature. Anharmonicity, the long free paths of sound waves, any electrons' heat and a film's interfaces are left out.", "known_error": "It usually reads low, and it failed its check on films. For about 55 bulk oxide glasses at room temperature, it gave a median 0.8 of the measured value, and 0.65 to 1.1 for eight in ten. About a quarter of those were measured as diffusivities, which we multiplied by our own heat capacities. For 19 oxide and nitride films the median was 0.8 too, but that range was 0.5 to 1.6, and it predicted the changes between one laboratory's films no better than assuming none. In–Zn and In–Ga–Zn oxides read 0.45 to 0.75, and no oxide of Hf or Zr could be checked. Other temperatures are nearly unchecked, and the cold values can be much lower still, as Si₃N₄'s was at 100 K.", "cautions": ["Some of these results are doubtful; see the notes after them."], "at_300_k_w_per_m_k": 0.661, "along_x_y_and_z_at_300_k_w_per_m_k": [0.647, 0.722, 0.616], "by_temperature_w_per_m_k": {"100 K": 0.369, "150 K": 0.482, "200 K": 0.561, "250 K": 0.618, "300 K": 0.661, "400 K": 0.72, "500 K": 0.755, "600 K": 0.777}, "notes_on_the_results": {"cautions": ["In this cell, some interpolated modes away from Γ are imaginary, and are left out."]}}, "dielectric_response": {"method": "Perturbation theory in r²SCAN+rVV10 by our DFT code, on a shifted 2×2×2 mesh, with the ions' part from the harmonic modes at Γ. One soft mode can dominate that part in a cell.", "known_error": "These weren't themselves checked against measurements. In 356 oxide cells both constants were a median 2% above those of a method in VASP, whose static constant erred by about 25% against measured oxides. That one was 1.6 to 1.8 times too high for five of nine films with much La or Zr, and only 0.4 to 0.6 of the four highest measured constants, those of Nb₂O₅, SrTa₂O₆, LaLuO₃ and a bismuth borate.", "electronic_dielectric_constant": 3.77, "static_dielectric_constant": 15.1, "mean_born_charges_e": {"Al": 3.52, "Ge": 3.65, "O": -2.19, "Ta": 5.72, "Zn": 2.45}}, "run_times": ["r²SCAN+rVV10 relaxation, perturbation theory with a field and Allen–Feldman sums in our DFT code (102 atoms): 629 s on 16 vCPUs (AMD EPYC)."]}